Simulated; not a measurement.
{"formula": "HfTaMoO6", "space_group": "P-31c", "property": "magnetocrystalline anisotropy and orbital moments", "method": {"name": "r²SCAN with spin–orbit coupling, in the projected form, by second variation, without the spins' canting", "program": "dft", "known_error": "On insulators with first-row d³ or high-spin d⁵ ions in our tests, it missed the measured anisotropy by up to 0.35 meV per magnetic atom. On eight of those in the DFT code, second variation missed by up to 0.13 meV, which was half of that crystal's measured value, and gave the wrong sign for one with a tiny anisotropy. r²SCAN has no unique form for spins that can tilt. On 60 random magnets with small cells, in the DFT code but with older PAW data and coarser k-meshes, the spin–orbit part in its multicollinear form, which we trust less, differed from the projected form's by a median of 21%, and had the other sign for 6."}, "notes": ["In the calculated order, spins are opposed in all of the Mo–Mo pairs at 4.47 Å and in none at 5.30 Å. The real crystal's pattern can be another.", "Spin–orbit coupling is added to the collinear state by second variation. In r²SCAN the spin moments within atomic spheres are Mo ±1.79 μB. This calculation leaves out the U, so its moments and gap differ from the ground state's. Without spin–orbit coupling, and on a rough k-mesh, the gap is about 1.9 eV.", "With so heavy an element, second variation can be a third off a self-consistent result.", "With 4d and 5d ions we have set three insulators against measurements, whose sizes are uncertain by a factor of two or three. For SrRu₂O₆ and NaOsO₃ r²SCAN gave the measured easy axis, but a smaller size, by up to about five times, or fifteen with canting left out. For (NH₄)₂ReF₆, with rubidium standing in for its ammonium, it gave about twice the size that a powder's susceptibility suggests, and the other sign.", "The anisotropy is for 0 K, and includes the dipolar energy. We haven't tested the orbital moments against measurements.", "The remaining notes are on the crystal's structure and ground state.", "The gap in r²SCAN+U may be too narrow, but a U on Mo or W can also open a gap in a crystal that is really a metal.", "r²SCAN+U can choose the wrong magnetic order, or give one to a crystal that really has none."], "structure": {"cell": {"a": 5.299, "c": 8.931}, "sites": [["Hf", "2c", "1/3", "2/3", 0.25], ["Ta", "2d", "2/3", "1/3", 0.25], ["Mo", "2b", 0, 0, 0], ["O", "12i", 0.0133, 0.3513, 0.6314]], "relaxed_in": "r²SCAN+U (U = 2.7 eV on Mo)", "starting_structure": "a calculated one from the Alexandria database"}, "values": {"anisotropy_constant_MJ_per_m3": 0.32, "anisotropy_energy_meV_per_magnetic_atom": 0.22, "easy_axis": "c", "direction_is_clear_of_the_known_error": false, "orbital_moments_μB": {"spins along c": {"Mo": -0.086}, "spins along [1 −1 0]": {"Mo": -0.075}}}, "ground_state": {"method": "r²SCAN+U", "program": "dft", "energy_above_hull_meV_per_atom": 101, "magnetic_order": "antiferromagnetic"}, "notes_on_the_results": {"notes": ["The easy axis comes out as c. Spins at right angles to it, along [1 −1 0], cost 0.217 meV per magnetic atom more, so K = 0.320 MJ/m³, to within about 0.001 from the k-points and their smearing. In our tests on insulators semilocal functionals have missed by as much as this K, so which direction is easiest is in some doubt.", "In meV per magnetic atom, the energy along [1 −1 0] less that along c is made of +0.245 from spin–orbit coupling in second variation and −0.028 from the dipolar fields between the atoms (without a sample's shape). Half the change in each element's spin–orbit energy is Hf +0.014, Ta −0.013, Mo +0.242, O −0.001. That splits what two elements cause together equally between them, and would add up to the first part if second order were exact.", "Orbital moments are means over a site's atoms, projected on orthogonalised (Löwdin) atomic orbitals, in second variation, and positive where parallel to the atom's spin.", "The dipolar part is summed over the spin density of the run without spin–orbit coupling. It leaves out each atom's field on itself, taking an atom to be all the points that lie nearest to it. With touching spheres as the atoms, it would be −0.024 meV per magnetic atom, in place of −0.028.", "In its projected form, r²SCAN sees the spin density only along the direction that is being tested, so a tilt of the spins away from that direction has no exchange field. Symmetry lets the spins cant when they lie along some of these directions. The projected form leaves out the energy of that canting, which can exceed the whole anisotropy, and reverse its sign. Second variation in the multicollinear form, which includes canting but can also give an ion a false anisotropy, above all one of spin ½, would make the whole energy along [1 −1 0] less that along c +0.062 meV per magnetic atom, in place of +0.217.", "The finest k-mesh has 384 points, with a smearing of 0.05 eV. The directions are compared by their free energies at that smearing. The PAW data and the cutoff, of 594 eV, are the defaults of the DFT code."]}, "run_times": {"this_property": ["r²SCAN single point (18 atoms, 48 k-points, spin-polarised): 28 s on 4 vCPUs (Intel Xeon).", "NumPy and SciPy, dipolar sum over the spin density: 19 s on 4 vCPUs (Intel Xeon).", "r²SCAN single point with force-theorem magnetic anisotropy, continued from the converged state, 2 runs (18 atoms, 48 k-points, 384-point k-mesh for the non-self-consistent bands, spin-polarised): 3.4 to 4.6 min each on 4 vCPUs (Intel Xeon).", "Together these used 35 vCPU-minutes."]}}